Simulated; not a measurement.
{"formula": "MgCo6Ga6", "space_group": "Immm", "property": "Bader charges", "method": {"name": "r²SCAN, with Bader's analysis of the density", "program": "our DFT code", "known_error": "In our tests on over 100 crystals, our DFT code's and VASP's mean charges of an element differed by 0.01 e in the median, and by about 0.3 e at most, in perchlorates, where our DFT code's match a calculation with all the electrons."}, "notes": ["Sites are numbered by element in the order of the structure's list, and are given only where an element's atoms differ by 0.05 e or more.", "A Bader charge is not an oxidation state: in a salt it's usually smaller, and in an alloy it also counts how the atoms share the space.", "Our own script averages the atoms' charges, and gives any maximum of the density on a bond between two like atoms of a non-metal or metalloid to those atoms.", "Electrons between the atoms, as in an electride, count as an atom's unless the density has a maximum there.", "The remaining notes are on the crystal's structure and ground state.", "r²SCAN puts the magnetic metals Cr, Fe and Co too low in energy beside many of their compounds, so one that has been made can seem unstable, most of all where that element is among its competing phases.", "r²SCAN can give a metal moments that are too large, or that the real one lacks, and can choose the wrong order."], "structure": {"cell": {"a": 4.925, "b": 8.3, "c": 8.504}, "sites": [["Mg", "2a", 0, 0, 0], ["Co", "4h", 0, 0.2587, 0.5], ["Co", "8k", 0.25, 0.25, 0.25], ["Ga", "4g", 0, 0.3406, 0], ["Ga", "4i", 0, 0, 0.3425], ["Ga", "4j", 0.5, 0, 0.1802]], "relaxed_in": "r²SCAN", "starting_structure": "a calculated one from the Alexandria database"}, "values": {"mean_charges_e": {"Mg": 1.65, "Co": -0.24, "Ga": -0.04}, "charges_of_unlike_sites_e": {"Ga1": -0.03, "Ga2": 0.04, "Ga3": -0.12}, "mean_basin_volumes_Å3": {"Mg": 5.9, "Co": 12.8, "Ga": 15.1}}, "ground_state": {"method": "r²SCAN", "program": "our DFT code", "energy_above_hull_meV_per_atom": 29, "magnetic_order": "ferromagnetic"}, "run_times": {"this_property": ["Our DFT code, r²SCAN single point with Bader charges (13 atoms, 576 k-points, spin-polarised): 77 s on 16 vCPUs (Intel Xeon)."]}}